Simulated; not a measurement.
{"formula": "CdAu2Br8", "space_group": "C2/c", "property": "orbital make-up of the electronic states", "method": {"name": "r²SCAN+rVV10, with Löwdin's projections of the states", "program": "our DFT code", "known_error": "In our tests on 61 crystals, our DFT code and VASP agreed within 0.05 eV on a centre and 1 point on a share nine times in ten, but another choice of orbitals often changes a share by 10 to 60% of itself, and typically moves a centre by 0.1 eV, or by 0.3 for an early metal's d and 0.7 for a metal's p."}, "notes": ["Our DFT code projects the states on free atoms' orbitals, made orthogonal by Löwdin's method, and our own script averages over energy, so counts and shares are approximate.", "A shell's centre is the mean energy of the middle 80% of its filled states, over all its element's atoms, and its marks are the means around their 10% and 90% points. Its count includes its share of the bonds, so a formally empty shell has one too.", "In our tests against measurement (in arXiv:1505.05245 and arXiv:2007.11150), r²SCAN put the d states of Zn and Cd 1.6 to 3.2 eV too high.", "Energies are from the valence-band top, and states are counted down to −12 eV, or −17 for Cd 4d and Br 4p. A shell may have gaps between its marks, so its centre is a mean and needn't be a level. Weight in a distant band can pull a mark far out, and the centre too.", "The shares of the highest filled and the lowest empty state are means over any states that are degenerate with them. Those within 0.3 eV can differ, since a flatter band nearby can outweigh that state.", "The rest of the states lies in shells that aren't named, such as most elements' outer s, or in no orbital, as between the atoms. Most metals' empty p shells aren't projected on, so their neighbours' counts and shares take in part of that weight.", "These states are calculated without spin–orbit coupling, which would split Au 5d and Br 4p.", "The remaining notes are on the crystal's structure and ground state.", "In our tests on compounds of Rh, Ir, Pd, Pt or Au with oxygen or a halogen, the gap in r²SCAN+rVV10 was typically 30 to 50% narrower than HSE06's, which may itself be too wide."], "structure": {"cell": {"a": 17.888, "b": 7.794, "c": 12.867, "beta": 131.47}, "sites": [["Cd", "4e", 0, 0.2642, 0.25], ["Au", "8f", 0.2437, 0.4044, 0.3602], ["Br", "8f", 0.0894, 0.2976, 0.1391], ["Br", "8f", 0.1033, 0.0184, 0.9203], ["Br", "8f", 0.15, 0.4955, 0.4305], ["Br", "8f", 0.1613, 0.1996, 0.7005]], "relaxed_in": "r²SCAN+rVV10", "starting_structure": "a guess, made by putting other elements into another crystal's structure, and relaxing or resizing it with learned potentials"}, "values": {"filled_shells": {"Cd 4d": {"electrons_per_atom": 10.0, "centre_eV": -7.37, "lower_mark_eV": -7.5, "upper_mark_eV": -7.1}, "Au 5d": {"electrons_per_atom": 9.2, "centre_eV": -3.82, "lower_mark_eV": -5.3, "upper_mark_eV": -1.5}, "Br 4p": {"electrons_per_atom": 5.3, "centre_eV": -1.72, "lower_mark_eV": -4.5, "upper_mark_eV": -0.2}}, "shares_within_0.3_eV_of_the_valence_band_top_percent": {"Br 4p": 93, "Au 5d": 6, "the rest": 1}, "shares_within_0.3_eV_of_the_conduction_band_bottom_percent": {"Br 4p": 69, "Au 5d": 28, "the rest": 4}, "shares_of_the_highest_filled_state_percent": {"Br 4p": 93, "Au 5d": 7}, "shares_of_the_lowest_empty_state_percent": {"Br 4p": 67, "Au 5d": 29, "the rest": 4}}, "ground_state": {"method": "r²SCAN+rVV10", "program": "our DFT code", "energy_above_hull_meV_per_atom": 0, "magnetic_order": "none"}, "run_times": {"this_property": ["Our DFT code, r²SCAN+rVV10 single point with density of states (22 atoms, 4×4×4 k-mesh, 9×9×9 k-mesh for the density of states): 3.0 min on 16 vCPUs (Intel Xeon)."]}}